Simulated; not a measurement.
{"formula": "Y3CuO6", "space_group": "P-1", "property": "effective masses", "method": {"name": "r²SCAN without spin–orbit coupling or phonons, as the bare bands' conductivity masses, averaged over each edge's carriers at 300 K", "program": "The DFT code and BoltzTraP2 26.3.1", "known_error": "We have no test on the edges of a gap that may lie between d levels, whose masses depend strongly on the functional."}, "notes": ["A carrier's mass is the harmonic mean over directions.", "The distance to the next band is the least at one k-point, among the states within 0.1 eV of the edge.", "Values are capped at 50 mₑ. A heavier mass is only rough, and the interpolation's noise can make it far too light.", "Coordinates of k are in the reciprocal axes of the conventional cell.", "The remaining notes are on the crystal's structure and ground state.", "In our tests on oxides and fluorides of Cu or Ag that is beyond divalent, the gap in r²SCAN was typically 45 to 65% narrower than HSE06's, which may itself be too wide."], "caution": "Some of these results are doubtful; see the notes after them.", "structure": {"cell": {"a": 3.578, "b": 5.394, "c": 6.826, "alpha": 91.11, "beta": 102.28, "gamma": 91.51}, "sites": [["Y", "1a", 0, 0, 0], ["Y", "2i", 0.3908, 0.468, 0.73], ["Cu", "1b", 0, 0, 0.5], ["O", "2i", 0.1236, 0.8049, 0.3019], ["O", "2i", 0.15, 0.2904, 0.3881], ["O", "2i", 0.4798, 0.7428, 0.9788]], "relaxed_in": "r²SCAN", "starting_structure": "a calculated one from the Open Quantum Materials Database"}, "values": {"electron_mass_mₑ": 2.3, "electron_masses_by_direction_mₑ": {"at 8° from b": 1.1, "at 37° from c": 4.4, "at 38° from the normal to the bc plane": 6.4}, "electron_density_of_states_mass_mₑ": 2.9, "effective_density_of_conduction_states_at_300_K_per_cm3": 1.2e+20, "conduction_bottom_at": "zone-boundary point k = (0, 0.5, 0)", "distance_to_the_next_conduction_band_eV": 4.33, "hole_mass_mₑ": 1.7, "hole_masses_by_direction_mₑ": {"at 2° from b": 0.59, "at 3° from a": 11, "normal to the ab plane": "over 50"}, "hole_density_of_states_mass_mₑ": 7.0, "effective_density_of_valence_states_at_300_K_per_cm3": 4.7e+20, "valence_top_at": "Γ", "distance_to_the_next_valence_band_eV": 0.11}, "ground_state": {"method": "r²SCAN", "program": "dft", "energy_above_hull_meV_per_atom": 20, "magnetic_order": "none"}, "notes_on_the_results": {"notes": ["Holes, whose edge lies at Γ: 0.59 mₑ at 2° from b, 10.7 at 3° from a and 55 normal to the ab plane, with a harmonic mean of 1.67. Their density-of-states mass, with all bands and valleys, is 7.01 mₑ. At the edge's own wavevector, the next band lies 0.36 eV lower. Among the states within 0.1 eV of the edge, that vertical distance falls to about 0.11 eV.", "The gap of these bands, 1.13 eV, is well under HSE06's with spin–orbit coupling, 2.26, but HSE06 can overstate the gaps of such compounds, so either may be the nearer."]}, "run_times": {"this_property": ["r²SCAN single point with band energies, 5 runs (10 atoms, 84 k-points): from 7 s (bands at 202 k-points) to 15 s (bands at 320 k-points) on 16 vCPUs, summing to 46 s.", "BoltzTraP2, band interpolation and Boltzmann transport (10 atoms, 4 bands, 738 irreducible k-points): 14 s on 4 vCPUs (Intel Xeon).", "Together these used 13 vCPU-minutes."]}}